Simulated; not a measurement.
{"formula": "Rb2TlVOF5", "space_group": "I4mm", "property": "band gap", "method": {"name": "HSE06, without phonons or spin–orbit coupling, but for the values that name the coupling", "program": "dft", "known_error": "In our tests on seven magnetic oxides of Ti or V, HSE06's gap was 0.9 to 2.2 eV wider than the measured one."}, "notes": ["Excitations within a partly filled d shell can absorb light far below this gap.", "That is with the moments along c, and is only an estimate, since a magnet's band edges may be other states in the two methods.", "Coordinates of k are in the reciprocal axes of the conventional cell.", "The remaining notes are on the crystal's structure and ground state.", "r²SCAN+U can choose the wrong magnetic order, or give one to a crystal that really has none.", "A U can give moments to a compound with one d electron that really has none, as it does the metal SrVO₃, and VO₂, whose ions really pair."], "caution": "The crystal's structure or ground state is in some doubt; see the notes after the results.", "values": {"band_gap_eV": 4.21, "gap_type": "direct", "valence_top_at": "zone-boundary point k = (0.5, 0.5, 0.5)", "conduction_bottom_at": "zone-boundary point k = (0.5, 0.5, 0.5)", "least_direct_gap_eV": 4.21, "band_gap_with_spin_orbit_eV": 4.19, "sizes_of_the_largest_moments_within_atomic_spheres_μB": {"V": 0.74}}, "structure": {"cell": {"a": 6.404, "c": 8.982}, "sites": [["Rb", "4b", 0, 0.5, 0], ["Tl", "2a", 0, 0, 0.2431], ["V", "2a", 0, 0, 0.7533], ["O", "2a", 0, 0, 0.9364], ["F", "2a", 0, 0, 0.5275], ["F", "8c", 0.2119, 0.2119, 0.726]], "relaxed_in": "r²SCAN+U (U = 1 eV on V)", "starting_structure": "a calculated one from the Alexandria database"}, "ground_state": {"method": "r²SCAN+U", "program": "dft", "energy_above_hull_meV_per_atom": 29, "band_gap_eV": 2.38, "band_gap_with_spin_orbit_eV": 2.35, "magnetic_order": "ferromagnetic", "kind_of_order_is_decided_in_this_method": false}, "notes_on_the_results": {"notes": ["Both edges belong to the majority spin.", "The valence bands are as high at the zone-boundary point k = (0.5, 0.5, 0), to within 0.01 eV.", "The gap with spin–orbit coupling is HSE06's, less the 0.02 eV that the coupling takes from the gap in r²SCAN+U on this structure.", "The remaining notes are on the crystal's structure and ground state.", "The magnetic order is undecided, since the lowest states are too close to rank with confidence.", "The gap depends on the order: in r²SCAN+U and on the same k-points, another state, with opposed spins and no net moment, has a gap that is 0.06 eV wider."]}, "run_times": {"this_property": ["HSE06 single point with band energies (10 atoms, 75 k-points, bands at 5 k-points, spin-polarised): 62 s on 16 vCPUs (Intel Xeon)."]}}